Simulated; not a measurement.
{"material": "amorphous TiO₂", "defect": "Eu in place of Ti", "method": "These results are calculated by density functional theory, in the hybrid HSE06 unless a key names another functional. The film is modelled by 6 periodic cells, with no surface, which were chosen from 8 for a low energy and a wide gap. First the learned potential PET-MAD-S 1.6 quenched them from the melt at about 50 K/ps, with springs to keep hot anions from pairing. r²SCAN then aged each by keeping whichever of over 100 local disturbances lowered it, and r²SCAN+rVV10 relaxed it to zero stress. Plain r²SCAN then relaxed its atoms once more. Each site is a random Ti atom of a cell. The film only relaxes about the defect, and isn't melted or annealed with it, so an impurity that was there during growth may be bonded otherwise. Our plane-wave PAW DFT code relaxed each charge at fixed volume and spin, first in r²SCAN (500 eV) from distorted starts and from the neighbouring charges' structures, and then in HSE06 (450 eV) from the best of those, at Γ. Spin–orbit coupling and zero-point motion are left out. Charged cells have Kumagai and Oba's correction, and vertical levels that of Gake et al., both in our own code, with the film's dielectric constants from perturbation theory in r²SCAN, at Γ in one to three of its cells.", "known_error": "In our tests, mostly on vacancies, H and main-group guests in oxides and nitrides, a site's thermodynamic level in HSE06 moved by 0.05 eV in VASP at the same structures (root mean square), by 0.2 in a cell four times as large, and by 0.2 with 60% more starts, which moved a mean of six sites by 0.1. Most hardly moved, and a few by 1 eV or more. Those starts moved HSE06's vertical levels by 0.4 eV, and formation energies in both HSE06 and r²SCAN by 0.2, apart from two sites in Si₃N₄. Where we compared them, HSE06's gaps of such cells lay from about 1.5 eV under measured ones (SiO₂ and AlN) to about 1 over (Nb₂O₅), so whether a level near an edge is in a real film's gap isn't settled.", "check_against_measurements": "In HSE06, eleven vertical levels in amorphous oxides were 0.9 eV from measured absorption, photoemission and detrapping energies (root mean square), which misses our bar of 0.6, though an absorption also has the attraction that these leave out. The error in a change was 1.2 eV, against 2.1 for predicting none. HSE06's thermodynamic levels in two silicate glasses failed against redox potentials in melts: under 80% of pairs were in order, and changes were worse than predicting none. A melt compensates each charge and these cells don't, and the errors follow the defect's charge, by about 1 eV for each unit.", "warnings": ["Where a relaxed state has an unpaired hole on the film's anions, its spin was only tried parallel to the 4f shell's."], "definitions": "A level is the Fermi level at which two relaxed charges are equal in energy, whatever barrier lies between them. A vertical level keeps the atoms of its first charge, and has no attraction between electron and hole. Each method's edges are its own highest filled and lowest empty levels of the same cell with nothing added. They can be tail states, and they and the film's own traps can lie on the miscoordinated atoms that a fast quench leaves. U is the level at which a charge gains an electron less that at which it loses one. It is given only at sites where every carrier is on or beside the defect, and the spin on the Eu changes in both steps with no bond between anions made or broken, so its mean needn't be the difference of the mean levels. A carrier counts as spread if under about half of it lies in a sphere of 15 atoms' volume. So small a cell can't hold a shallow, hydrogen-like state. A state with no unpaired electron is spin-restricted. Each method has its own state of each charge, which is the lowest that it found, except that one with a spread carrier has to be 0.7 eV lower to count, and one with a carrier trapped elsewhere 0.5 eV. Charges that weren't tried can be lower, as the film itself can trap further carriers. A bond is any contact within 0.45 Å of the covalent radii's sum that no third atom bridges at over 80°. Formation energies have the Fermi level at the method's own valence edge, and exchange atoms with distorted bcc Eu and ω-Ti. They leave out what the glass itself gained, where undoing the defect shows a gain. If the Eu held all the change, its formal valence would be the charge plus 4. An atom's spin or share is that in its Voronoi cell.", "charges_tried": ["0", "−1", "−2"], "site": "6 of 6", "place_angstrom": [4.27, 4.63, 0.94], "bonds_of_the_Ti_that_was_there_in_r2scan": "O at 1.74, O at 1.90, O at 1.90, O at 1.92, O at 1.99 Å", "the_host_cells_atoms_by_number_of_bonds_in_r2scan": {"O": {"2": 15, "3": 45, "4": 12}, "Ti": {"5": 8, "6": 23, "7": 5}}, "structure_before_relaxing_made_from_the_r2scan_host": {"lattice_angstrom": [[10.582, -0.169, -0.152], [-0.168, 10.951, 0.12], [-0.153, 0.122, 10.548]], "positions_angstrom": {"O1": [-0.01, 3.15, 8.22], "O2": [9.37, 5.27, 8.88], "O3": [4.66, -0.02, 1.69], "O4": [3.52, 3.83, 6.7], "O5": [1.16, 2.45, 2.52], "O6": [7.96, 3.39, 7.78], "O7": [9.93, 7.89, 6.51], "O8": [0.43, 7.26, 8.75], "O9": [1.83, 9.92, 9.15], "O10": [1.32, 9.81, 6.56], "O11": [4.61, 10.17, 10.16], "O12": [5.74, 5.97, 4.16], "O13": [5.62, 3.78, 8.56], "O14": [8.03, 3.57, 0.27], "O15": [0.67, 0.61, 4.63], "O16": [9.16, 1.46, 3.09], "O17": [7.42, 1.65, 5.21], "O18": [1.47, 5.74, 0.22], "O19": [4.72, 2.76, 0.78], "O20": [10.18, -0.33, 0.87], "O21": [1.76, 2.77, 5.14], "O22": [5.36, 8.09, 8.54], "O23": [0.26, 4.29, 3.61], "O24": [9.64, 9.71, 8.53], "O25": [5.68, 10.99, 4.35], "O26": [4.63, 3.5, 3.89], "O27": [6.1, 4.71, 1.46], "O28": [6.47, 1.17, 0.17], "O29": [2.71, 4.11, 1.88], "O30": [10.23, 8.82, 3.35], "O31": [8.55, 1.42, 9.38], "O32": [7.33, 10.29, 2.22], "O33": [3.77, 10.02, 7.43], "O34": [6.11, 7.77, 0.71], "O35": [7.59, 6.44, 2.45], "O36": [2.42, 8.8, 2.45], "O37": [0.41, 1.0, 9.59], "O38": [1.6, 11.02, 2.26], "O39": [7.51, 7.66, 5.13], "O40": [1.88, 4.78, 8.23], "O41": [8.64, 7.13, 0.03], "O42": [3.81, 5.35, 9.89], "O43": [2.73, 7.62, 7.74], "O44": [9.64, 6.5, 4.27], "O45": [8.19, 5.31, 6.35], "O46": [0.36, 5.3, 6.32], "O47": [4.0, 1.53, 8.75], "O48": [7.36, 9.68, 10.12], "O49": [9.75, 5.23, 1.09], "O50": [1.84, 1.57, 7.21], "O51": [6.51, 9.68, 6.74], "O52": [2.88, 5.04, 4.55], "O53": [3.11, 10.13, 4.9], "O54": [6.7, 5.86, 9.69], "O55": [5.56, 5.92, 6.8], "O56": [6.58, 1.99, 2.82], "O57": [8.51, 10.13, 4.84], "O58": [3.34, 1.38, 3.77], "O59": [4.65, 8.32, 5.73], "O60": [1.79, 7.45, 5.09], "O61": [7.66, 7.31, 7.89], "O62": [5.93, 3.48, 5.94], "O63": [0.57, 8.12, 0.8], "O64": [5.29, 8.68, 2.81], "O65": [2.96, 7.82, 10.3], "O66": [0.15, 3.09, 0.41], "O67": [2.66, 1.29, 0.13], "O68": [7.97, 4.11, 4.16], "O69": [9.87, 2.75, 5.64], "O70": [4.68, 1.25, 6.09], "O71": [1.31, 6.26, 2.64], "O72": [4.0, 6.35, 1.9], "Ti73": [6.78, 5.05, 8.0], "Ti74": [7.83, 5.43, 0.76], "Ti75": [2.17, 0.76, 5.47], "Ti76": [6.95, 7.91, 9.56], "Ti77": [10.16, 6.58, 10.28], "Ti78": [2.37, 7.3, 1.41], "Ti79": [5.65, 1.98, 4.56], "Ti80": [6.58, 2.72, 1.18], "Ti81": [0.74, 4.36, 1.75], "Ti82": [4.63, 4.91, 5.28], "Ti83": [11.09, 9.3, 1.92], "Ti84": [7.84, 5.87, 4.22], "Ti85": [0.95, 1.36, 0.87], "Ti86": [-0.04, 2.32, 4.13], "Ti87": [3.79, 9.01, 8.99], "Ti88": [0.86, 6.01, 4.39], "Ti89": [5.02, 10.27, 5.98], "Ti90": [7.78, 0.33, 3.63], "Ti91": [4.69, 2.73, 7.41], "Ti92": [8.13, 3.26, 5.85], "Ti93": [9.2, 3.14, 9.23], "Ti94": [3.24, 10.59, 3.04], "Ti95": [9.7, 6.07, 7.18], "Ti96": [6.29, 7.83, 6.63], "Ti97": [2.78, 3.29, 3.62], "Ti98": [9.21, 8.47, 4.88], "Ti99": [4.68, 1.02, -0.04], "Ti100": [2.35, 6.23, 9.11], "Ti101": [1.21, 3.59, 6.98], "Ti102": [0.48, 9.05, 8.02], "Ti103": [9.09, -0.21, 9.76], "Ti104": [2.06, 0.79, 8.9], "Ti105": [2.75, 8.54, 6.1], "Ti106": [5.65, 6.99, 2.47], "Ti107": [5.99, 9.63, 1.24], "Eu108": [4.27, 4.63, 0.94]}}, "gap_in_hse06_ev": 4.19, "gap_in_r2scan_ev": 2.93, "levels": [{"charges": "0/−1", "above_valence_edge_in_hse06_ev": 1.2, "below_conduction_edge_in_hse06_ev": 2.99, "above_valence_edge_in_r2scan_ev": 0.52, "notes_on_hse06": ["Here the spin changes on the atoms beside the Eu, and hardly on the Eu itself."]}, {"charges": "−1/−2", "above_valence_edge_in_hse06_ev": 3.66, "below_conduction_edge_in_hse06_ev": 0.53, "above_valence_edge_in_r2scan_ev": 2.33}], "vertical_levels": [{"from_charge": "0", "to_charge": "−1", "above_valence_edge_in_hse06_ev": 2.76, "below_conduction_edge_in_hse06_ev": 1.42}, {"from_charge": "−2", "to_charge": "−1", "above_valence_edge_in_hse06_ev": 2.76, "below_conduction_edge_in_hse06_ev": 1.43}], "states_in_hse06": [{"charge": "0", "unpaired_electrons": 7, "carriers": "on or beside the defect", "lowest_of_the_charges_tried_at_fermi_levels": "below 1.20 eV", "formation_energy_in_r2scan_ev": 2.84, "bonds_of_the_added_Eu": "O at 2.14, O at 2.18, O at 2.28, O at 2.31, O at 2.40, O at 2.53, O at 3.05 Å", "atoms_with_most_spin": [{"atom": "Eu108", "spin": 6.0}, {"atom": "O13", "spin": 0.6, "from_the_added_atom_angstrom": 3.1, "bonds": "Ti at 1.93, Ti at 1.99, Eu at 3.05 Å"}, {"atom": "O6", "spin": 0.38, "from_the_added_atom_angstrom": 4.8, "bonds": "Ti at 1.94, Ti at 2.01, Ti at 2.26 Å"}], "other_minima": [{"uncorrected_energy_over_this_in_hse06_ev": 0.44, "unpaired_electrons": 7}, {"uncorrected_energy_over_this_in_hse06_ev": 0.82, "unpaired_electrons": 7, "carriers": "some trapped elsewhere in the film"}], "unpaired_electrons_tried_in_either_method": [7], "starts": {"HSE06": 3, "r²SCAN": 13}, "largest_force_ev_per_angstrom": 0.016, "relaxed_positions_of_atoms_that_moved_over_0.15_angstrom": {"O1": [-0.14, 3.17, 8.11], "O2": [9.24, 5.18, 9.05], "O3": [4.64, 0.12, 1.68], "O4": [3.05, 3.63, 7.16], "O6": [7.68, 3.43, 7.82], "O7": [10.02, 7.7, 6.52], "O8": [0.18, 7.37, 8.91], "O10": [1.23, 9.75, 6.45], "O12": [5.7, 6.21, 4.11], "O14": [8.11, 3.41, 0.27], "O17": [7.34, 1.75, 5.3], "O19": [4.97, 2.68, 0.62], "O24": [9.66, 9.82, 8.38], "O25": [5.7, 10.99, 4.5], "O26": [4.77, 3.54, 3.71], "O27": [6.43, 4.42, 1.68], "O28": [6.52, 0.84, 0.32], "O32": [7.35, 10.22, 2.44], "O34": [6.08, 8.06, 0.82], "O35": [7.47, 6.55, 2.43], "O40": [1.13, 5.21, 8.05], "O42": [3.59, 5.4, 9.08], "O43": [2.47, 7.78, 7.73], "O44": [9.58, 6.59, 4.14], "O45": [8.46, 5.28, 6.59], "O46": [0.37, 5.14, 5.95], "O50": [1.69, 1.43, 7.15], "O52": [3.07, 4.93, 4.65], "O54": [6.51, 5.81, 9.93], "O55": [5.78, 5.87, 6.75], "O57": [8.54, 10.12, 5.02], "O61": [7.52, 7.23, 8.06], "O62": [5.62, 3.45, 5.93], "O63": [0.5, 8.09, 0.94], "O64": [5.0, 8.98, 2.86], "O68": [7.77, 4.28, 4.35], "O72": [4.06, 6.55, 1.91], "Ti73": [6.99, 5.24, 8.04], "Ti74": [7.83, 5.26, 0.83], "Ti76": [6.9, 7.98, 9.72], "Ti77": [10.08, 6.6, 10.44], "Ti80": [6.72, 2.54, 1.26], "Ti82": [4.79, 4.95, 5.06], "Ti84": [7.75, 6.05, 4.15], "Ti88": [0.69, 6.03, 4.35], "Ti90": [7.79, 0.33, 3.84], "Ti91": [4.52, 2.75, 7.4], "Ti93": [9.32, 3.13, 9.36], "Ti94": [3.34, 10.42, 3.01], "Ti95": [10.04, 5.89, 7.36], "Ti97": [2.92, 3.28, 3.55], "Ti100": [2.18, 6.34, 9.03], "Ti101": [1.12, 3.59, 6.86], "Ti106": [5.55, 7.34, 2.53], "Ti107": [6.07, 9.95, 1.27], "Eu108": [4.55, 4.81, 0.46]}}, {"charge": "−1", "unpaired_electrons": 6, "carriers": "on or beside the defect", "lowest_of_the_charges_tried_at_fermi_levels": "above 1.20 eV and below 3.66 eV", "formation_energy_in_r2scan_ev": 3.36, "correction_included_in_hse06_ev": -0.16, "bonds_of_the_added_Eu": "O at 2.13, O at 2.19, O at 2.30, O at 2.36, O at 2.44, O at 2.50, O at 2.73 Å", "atoms_with_most_spin": [{"atom": "Eu108", "spin": 6.01}], "unpaired_electrons_tried_in_either_method": [6], "starts": {"HSE06": 1, "r²SCAN": 17}, "largest_force_ev_per_angstrom": 0.041, "relaxed_positions_of_atoms_that_moved_over_0.15_angstrom": {"O2": [9.25, 5.19, 9.04], "O4": [3.06, 3.69, 7.17], "O7": [10.01, 7.73, 6.5], "O8": [0.13, 7.41, 8.91], "O10": [1.24, 9.78, 6.42], "O12": [5.69, 6.17, 4.11], "O14": [8.11, 3.4, 0.26], "O19": [4.97, 2.65, 0.65], "O24": [9.67, 9.85, 8.35], "O25": [5.75, 10.99, 4.52], "O26": [4.8, 3.49, 3.79], "O27": [6.43, 4.4, 1.66], "O28": [6.52, 0.82, 0.32], "O32": [7.38, 10.22, 2.42], "O34": [6.09, 8.04, 0.81], "O40": [1.09, 5.27, 8.02], "O42": [3.54, 5.53, 9.04], "O43": [2.42, 7.84, 7.73], "O44": [9.57, 6.6, 4.13], "O45": [8.43, 5.31, 6.55], "O46": [0.36, 5.16, 5.94], "O50": [1.73, 1.44, 7.14], "O52": [3.09, 4.94, 4.63], "O54": [6.52, 5.8, 9.92], "O55": [5.74, 5.87, 6.75], "O56": [6.63, 1.86, 2.9], "O57": [8.54, 10.13, 5.02], "O61": [7.5, 7.2, 8.06], "O62": [5.69, 3.46, 6.0], "O63": [0.48, 8.08, 0.95], "O64": [5.08, 8.93, 2.86], "O68": [7.81, 4.26, 4.35], "O72": [4.08, 6.52, 1.83], "Ti73": [6.91, 5.11, 8.06], "Ti74": [7.84, 5.24, 0.83], "Ti76": [6.91, 7.97, 9.7], "Ti77": [10.07, 6.6, 10.44], "Ti80": [6.73, 2.53, 1.27], "Ti82": [4.8, 4.94, 5.1], "Ti84": [7.75, 6.02, 4.17], "Ti88": [0.67, 6.03, 4.34], "Ti90": [7.82, 0.34, 3.81], "Ti91": [4.55, 2.82, 7.48], "Ti95": [9.99, 5.92, 7.35], "Ti96": [6.23, 7.81, 6.77], "Ti97": [2.95, 3.29, 3.53], "Ti100": [2.11, 6.42, 9.03], "Ti103": [9.2, -0.17, 9.67], "Ti106": [5.56, 7.29, 2.5], "Ti107": [6.07, 9.92, 1.29], "Eu108": [4.6, 4.78, 0.31]}}, {"charge": "−2", "unpaired_electrons": 7, "carriers": "on or beside the defect", "lowest_of_the_charges_tried_at_fermi_levels": "above 3.66 eV", "formation_energy_in_r2scan_ev": 5.69, "correction_included_in_hse06_ev": -0.2, "bonds_of_the_added_Eu": "O at 2.27, O at 2.27, O at 2.44, O at 2.46, O at 2.54, O at 2.58, O at 2.83 Å", "atoms_with_most_spin": [{"atom": "Eu108", "spin": 6.82}], "other_minima": [{"uncorrected_energy_over_this_in_hse06_ev": 0.27, "unpaired_electrons": 7}], "unpaired_electrons_tried_in_either_method": [7], "starts": {"HSE06": 2, "r²SCAN": 13}, "largest_force_ev_per_angstrom": 0.031, "relaxed_positions_of_atoms_that_moved_over_0.15_angstrom": {"O2": [9.25, 5.19, 9.03], "O4": [3.02, 3.65, 7.2], "O7": [10.01, 7.74, 6.48], "O8": [0.1, 7.42, 8.9], "O10": [1.23, 9.79, 6.4], "O12": [5.69, 6.19, 4.1], "O14": [8.1, 3.39, 0.2], "O19": [4.97, 2.64, 0.68], "O24": [9.68, 9.84, 8.34], "O25": [5.73, 10.99, 4.51], "O26": [4.79, 3.5, 3.77], "O27": [6.48, 4.39, 1.68], "O28": [6.53, 0.81, 0.31], "O32": [7.37, 10.22, 2.41], "O34": [6.06, 8.04, 0.79], "O35": [7.45, 6.55, 2.42], "O40": [1.07, 5.27, 8.02], "O42": [3.58, 5.66, 8.84], "O43": [2.36, 7.88, 7.71], "O44": [9.55, 6.61, 4.12], "O45": [8.42, 5.31, 6.56], "O46": [0.34, 5.16, 5.93], "O50": [1.72, 1.41, 7.14], "O52": [3.1, 4.94, 4.68], "O54": [6.57, 5.81, 9.87], "O55": [5.76, 5.88, 6.73], "O56": [6.61, 1.85, 2.9], "O57": [8.53, 10.13, 5.01], "O61": [7.52, 7.25, 8.03], "O62": [5.67, 3.46, 5.98], "O63": [0.48, 8.09, 0.94], "O64": [5.05, 8.96, 2.84], "O68": [7.79, 4.28, 4.35], "O72": [4.02, 6.58, 1.92], "Ti73": [6.9, 5.11, 8.06], "Ti74": [7.82, 5.22, 0.8], "Ti77": [10.07, 6.59, 10.43], "Ti80": [6.72, 2.54, 1.26], "Ti82": [4.81, 4.95, 5.09], "Ti84": [7.73, 6.04, 4.14], "Ti88": [0.64, 6.04, 4.33], "Ti90": [7.79, 0.33, 3.8], "Ti91": [4.54, 2.81, 7.47], "Ti94": [3.3, 10.45, 3.0], "Ti95": [9.98, 5.93, 7.35], "Ti96": [6.22, 7.82, 6.77], "Ti97": [2.94, 3.28, 3.56], "Ti100": [2.13, 6.43, 9.0], "Ti103": [9.2, -0.18, 9.67], "Ti105": [2.64, 8.55, 5.99], "Ti106": [5.54, 7.31, 2.49], "Ti107": [6.05, 9.93, 1.26], "Eu108": [4.49, 4.83, 0.3]}}]}